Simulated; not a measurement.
{"formula": "TeO2", "space_group": "Pmc2_1", "property": "phonon spectrum", "method": {"name": "harmonic phonons by finite displacements in r²SCAN+rVV10", "program": "Our DFT code for the forces and phonopy 4.13 for the interpolation, with our own scripts for the force constants and sums", "known_error": "In our tests of r²SCAN, 11 of 136 crystals with a measured structure had an imaginary mode, and in 7 crystals whose lowest mode was at 20i to 73i cm⁻¹, VASP's lay within 9 cm⁻¹ of it."}, "notes": ["The force constants are from frozen waves at 10 distinct wavevectors, on a superlattice that is at least 13 Å across.", "The LO–TO splitting is from Born charges and ε∞ found by perturbation theory in our DFT code with r²SCAN.", "The optical frequencies at Γ are without the shift of the longitudinal modes.", "The zone's boundary is listed only where a wave doubles the cell.", "The dispersion's lines are in the reciprocal axes of the conventional cell, and run from Γ up to the wave that doubles the primitive cell. A point with * is interpolated, which is least sure for the lowest branches, and can make a real mode imaginary. At ζ = 0 the longitudinal modes have their shift for that direction.", "A negative frequency is an imaginary one.", "Wavevectors q are in the reciprocal axes of the conventional cell.", "The values leave out spin–orbit coupling.", "The remaining notes are on the crystal's structure and ground state.", "The gap in r²SCAN+rVV10 is typically 20 to 30% too narrow, by our tests."], "caution": "Some of these results are doubtful; see the notes after them.", "values": {"has_imaginary_modes": true, "most_imaginary_frequency_cm-1": -93, "most_imaginary_at": "q = (0, 1/2, 0)", "highest_frequency_cm-1": 811, "optical_frequencies_at_gamma_cm-1": [-45, 39, 106, 121, 123, 139, 148, 163, 171, 172, 188, 199, 211, 224, 233, 254, 258, 272, 313, 315, 333, 501, 508, 523, 544, 606, 608, 650, 671, 690, 759, 774, 790], "highest_longitudinal_frequency_at_gamma_cm-1": 794, "frequencies_at_zone_boundary_cm-1": {"q = (0, 1/2, 0)": [-93, -48, 54, 76, 85, 123, 123, 134, 142, 142, 154, 169, 174, 176, 203, 210, 212, 230, 243, 272, 288, 313, 332, 358, 496, 497, 547, 556, 602, 605, 655, 707, 758, 776, 804, 810], "q = (0, 1/2, 1/2)": [-77, -77, 61, 61, 110, 110, 122, 122, 143, 143, 168, 168, 173, 173, 211, 211, 226, 226, 278, 278, 279, 279, 350, 350, 496, 496, 554, 554, 604, 604, 687, 687, 767, 767, 806, 806], "q = (0, 0, 1/2)": [-26, -26, 25, 25, 76, 76, 125, 125, 134, 134, 173, 173, 179, 179, 200, 200, 251, 251, 257, 257, 292, 292, 336, 336, 504, 504, 547, 547, 607, 607, 675, 675, 758, 758, 785, 785], "q = (1/2, 1/2, 0)": [38, 44, 48, 53, 94, 122, 127, 138, 149, 165, 167, 169, 176, 193, 198, 215, 215, 237, 266, 292, 305, 309, 311, 326, 524, 524, 533, 542, 647, 650, 657, 658, 735, 770, 795, 804], "q = (1/2, 1/2, 1/2)": [38, 38, 50, 50, 118, 118, 124, 124, 158, 158, 165, 165, 190, 190, 205, 205, 243, 243, 263, 263, 316, 316, 322, 322, 524, 524, 538, 538, 654, 654, 654, 654, 754, 754, 799, 799], "q = (1/2, 0, 0)": [43, 55, 56, 56, 70, 73, 90, 124, 155, 159, 169, 191, 197, 217, 241, 249, 249, 272, 275, 279, 301, 302, 315, 325, 512, 515, 518, 541, 654, 655, 655, 673, 745, 747, 757, 781], "q = (1/2, 0, 1/2)": [52, 52, 52, 52, 80, 80, 109, 109, 163, 163, 166, 166, 226, 226, 236, 236, 260, 260, 272, 272, 305, 305, 325, 325, 515, 515, 531, 531, 655, 655, 664, 664, 749, 749, 769, 769]}, "dispersion_cm-1": {"(ζ, 0, 0)": {"ζ = 0": [-45, 0, 0, 0, 39, 105, 121, 123, 139, 148, 163, 171, 172, 199, 206, 222, 224, 254, 258, 272, 313, 315, 333, 338, 501, 508, 523, 544, 606, 650, 671, 690, 723, 759, 774, 790], "ζ = 1/4*": [15, 20, 31, 39, 54, 97, 100, 132, 146, 158, 165, 180, 189, 214, 222, 229, 247, 251, 265, 276, 305, 310, 330, 330, 507, 511, 521, 541, 626, 651, 669, 682, 733, 751, 768, 786], "ζ = 1/2": [43, 55, 56, 56, 70, 73, 90, 124, 155, 159, 169, 191, 197, 217, 241, 249, 249, 272, 275, 279, 301, 302, 315, 325, 512, 515, 518, 541, 654, 655, 655, 673, 745, 747, 757, 781]}, "(0, ζ, 0)": {"ζ = 0": [-45, 0, 0, 0, 39, 106, 121, 123, 139, 149, 163, 171, 172, 188, 199, 211, 224, 233, 254, 258, 272, 315, 332, 362, 501, 508, 523, 563, 606, 608, 650, 690, 759, 774, 786, 794], "ζ = 1/4*": [-73, 2, 30, 62, 81, 108, 119, 121, 139, 146, 152, 172, 179, 179, 206, 213, 215, 241, 249, 256, 281, 311, 332, 361, 498, 503, 537, 560, 601, 610, 653, 700, 760, 777, 788, 808], "ζ = 1/2": [-93, -48, 54, 76, 85, 123, 123, 134, 142, 142, 154, 169, 174, 176, 203, 210, 212, 230, 243, 272, 288, 313, 332, 358, 496, 497, 547, 556, 602, 605, 655, 707, 758, 776, 804, 810]}, "(0, 0, ζ)": {"ζ = 0": [-45, 0, 0, 0, 44, 105, 123, 125, 139, 148, 163, 171, 173, 188, 199, 211, 233, 233, 254, 272, 278, 313, 333, 337, 501, 508, 544, 550, 606, 608, 671, 680, 759, 759, 777, 790], "ζ = 1/4*": [-40, -11, 12, 33, 45, 99, 123, 128, 133, 143, 169, 172, 173, 186, 199, 205, 241, 242, 254, 268, 280, 306, 334, 337, 502, 507, 545, 549, 606, 607, 672, 679, 758, 759, 780, 789], "ζ = 1/2": [-26, -26, 25, 25, 76, 76, 125, 125, 134, 134, 173, 173, 179, 179, 200, 200, 251, 251, 257, 257, 292, 292, 336, 336, 504, 504, 547, 547, 607, 607, 675, 675, 758, 758, 785, 785]}}, "density_of_states": {"bin_width_cm-1": 50, "percent_of_modes": [5, 7, 10, 13, 11, 9, 8, 1, 0, 1, 10, 1, 5, 6, 1, 9, 1], "percent_imaginary": 2.5}, "mean_frequency_cm-1": null, "zero_point_energy_meV_per_atom": null, "vibrational_entropy_J_per_K_mol_atoms": null, "isochoric_heat_capacity_J_per_K_mol_atoms": null}, "measured": ["Measured on TeO2 (alpha-TeO2 tetragonal, P41212): highest zone-centre phonon 784 cm⁻¹ (single crystal, polarized Raman).", "Measured on TeO2 (P41212): highest zone-centre phonon 786 cm⁻¹ (at 85 K, by Raman scattering, on a single crystal)."], "structure": {"cell": {"a": 5.342, "b": 4.349, "c": 7.773}, "sites": [["Te", "2a", 0, 0.1172, 0], ["Te", "2b", 0.5, 0.2818, 0.3622], ["O", "2a", 0, 0.2174, 0.2323], ["O", "2b", 0.5, 0.3068, 0.921], ["O", "4c", 0.2494, 0.2017, 0.5375]], "relaxed_in": "r²SCAN+rVV10", "starting_structure": "a calculated one from the Alexandria database"}, "ground_state": {"method": "r²SCAN+rVV10", "program": "our DFT code", "energy_above_hull_meV_per_atom": 41, "magnetic_order": "none"}, "notes_on_the_results": {"notes": ["There are imaginary modes at 5 of the 10 wavevectors that were calculated. The lowest calculated mode is 93i cm⁻¹ at q = (0, 1/2, 0). It has 57% of its kinetic energy on O and 43% on Te, and moves the atoms mostly along a. O moves furthest. So the crystal would distort at 0 K, unless zero-point motion prevents it. Heat can make such a structure stable, which harmonic phonons can't show.", "The sums over the modes don't count as values, since they need every mode to be real. With every imaginary mode, which is 2.5% of all, taken as a real one of the same size, the sums over the zone give a mean frequency of 337 cm⁻¹, a zero-point energy of 62.7 meV per atom, and at 298 K an entropy of 24.5 and a heat capacity of 19.3 J/(K·mol of atoms). The lowest gap in the spectrum runs from 362 to 496 cm⁻¹.", "The remaining notes are on the crystal's structure and ground state.", "The crystal lies 41 meV per atom above another structure of this formula, a measured one (COD 1530871) in space group P4_32_12, whose strongest bonds, judged by their lengths, form a three-dimensional network."]}, "run_times": {"this_property": ["Our DFT code, r²SCAN+rVV10 single point (12 atoms, 128 k-points): 33 s on 4 vCPUs (Intel Xeon).", "Our DFT code, r²SCAN+rVV10 single point, 127 runs: from 6 s (12 atoms, 128 k-points) to 83 s (48 atoms, 32 k-points) on 16 vCPUs, summing to 55 min.", "Our DFT code, r²SCAN DFPT permittivity and Born charges with their ground state (12 atoms, 48 k-points, further k-points of its own for the field's response): 22 s on 16 vCPUs (AMD EPYC).", "phonopy, phonon spectrum and thermal properties from given force constants (12 atoms): 3 s on 4 vCPUs (AMD EPYC).", "phonopy, phonon density of states from given force constants (12 atoms): 2 s on 4 vCPUs (AMD EPYC).", "phonopy, phonon dispersion from given force constants (12 atoms): 2 s on 4 vCPUs (AMD EPYC).", "Together these used 15 vCPU-hours."]}}